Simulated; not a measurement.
{"formula": "Na2RaU2O7", "space_group": "I4/mmm", "property": "altermagnetism and spin splitting", "method": {"name": "r²SCAN+U (U = 1 eV on uranium)", "program": "dft", "known_error": "Its classing of a given order agreed with a second analysis for all 137 antiferromagnets in our tests, so it is as sure as the calculated order and structure."}, "notes": ["The values leave out spin–orbit coupling.", "The remaining notes are on the crystal's structure and ground state.", "Nearly all the compounds of Ra from which the hull is built are copies of like elements' compounds, so a missing competing phase is likelier than usual.", "The moments on uranium are the spins alone, without the orbital moment, which opposes the spin and is usually as large or larger. The real moments on uranium, and their order, may be quite different, or they may vanish.", "In our tests on UO₂, CeO₂ and CeF₃, the gap in r²SCAN+U was about 1 to 3 eV too narrow (against the measured gaps in Chen and Kaltsoyannis, J. Phys. Chem. C 126, 11426, 2022; Lukens et al., Chemical Science, 2023; and Itoh et al., Journal of Luminescence, 2009).", "With spin–orbit coupling a gap in r²SCAN+U is usually too narrow, so it needn't be nearer the real one than the gap without.", "r²SCAN+U can choose the wrong magnetic order, or give one to a crystal that really has none."], "structure": {"cell": {"a": 4.394, "c": 19.942}, "sites": [["Na", "4d", 0, 0.5, 0.25], ["Ra", "2a", 0, 0, 0], ["U", "4e", 0, 0, 0.389], ["O", "2b", 0, 0, 0.5], ["O", "4e", 0, 0, 0.2886], ["O", "8g", 0, 0.5, 0.1023]], "relaxed_in": "r²SCAN+U (U = 1 eV on uranium)", "starting_structure": "a guess, made by putting other elements into another crystal's structure, with its cell estimated from like compounds, by learned potentials and a fit to DFT's volumes"}, "values": {"is_altermagnet": false, "largest_spin_moment_within_a_sphere_μB": 0.87}, "ground_state": {"method": "r²SCAN+U", "program": "dft", "energy_above_hull_meV_per_atom": 3, "magnetic_order": "antiferromagnetic"}, "notes_on_the_results": {"notes": ["In the calculated order, spins are opposed in all of the U–U pairs at 4.39 Å and in all at 4.43 Å. The real crystal's pattern can be another.", "It isn't an altermagnet, since a translation takes one spin's atoms to the other's, which makes the two spins' bands the same at every k-point. None of the orders that were searched is one."]}}